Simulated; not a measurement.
{"formula": "ScPd2Zn3", "space_group": "P6/mmm", "property": "Bader charges", "method": {"name": "r²SCAN, with Bader's analysis of the density", "program": "our DFT code", "known_error": "In our tests on over 100 crystals, our DFT code's and VASP's mean charges of an element differed by 0.01 e in the median, and by about 0.3 e at most, in perchlorates, where our DFT code's match a calculation with all the electrons."}, "notes": ["A Bader charge is not an oxidation state: in a salt it's usually smaller, and in an alloy it also counts how the atoms share the space.", "Our own script averages the atoms' charges, and gives any maximum of the density on a bond between two like atoms of a non-metal or metalloid to those atoms.", "Electrons between the atoms, as in an electride, count as an atom's unless the density has a maximum there."], "structure": {"cell": {"a": 5.071, "c": 4.31}, "sites": [["Sc", "1a", 0, 0, 0], ["Pd", "2c", "1/3", "2/3", 0], ["Zn", "3g", 0.5, 0, 0.5]], "relaxed_in": "r²SCAN", "starting_structure": "a calculated one from the Alexandria database"}, "values": {"mean_charges_e": {"Sc": 1.64, "Pd": -0.89, "Zn": 0.05}, "mean_basin_volumes_Å3": {"Sc": 12.5, "Pd": 19.4, "Zn": 14.9}}, "ground_state": {"method": "r²SCAN", "program": "our DFT code", "energy_above_hull_meV_per_atom": 5, "magnetic_order": "none"}, "run_times": {"this_property": ["Our DFT code, r²SCAN single point with Bader charges (6 atoms, 1,200 k-points): 17 s on 4 vCPUs (AMD EPYC)."]}}